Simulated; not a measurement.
{"formula": "Cs2AgI3", "space_group": "Pnma", "property": "infrared spectrum", "method": {"name": "r²SCAN+rVV10, from the harmonic vibrations at Γ and the Born charges, with the response to a field in r²SCAN", "program": "dft", "known_error": "In our tests of r²SCAN on 200 measured infrared and Raman lines of 41 crystals, half of the frequencies were within 1.6% and nine in ten within 7%, soft ones worst, but no intensity was compared with a measurement."}, "notes": ["By symmetry, the optical modes are 12Ag + 6B1g + 12B2g + 6B3g, seen in Raman spectra alone; 11B1u + 5B2u + 11B3u, seen in infrared spectra alone; and 6Au, seen in neither.", "Only a few kinds of bond are examined in naming a mode's motion, so it may also stretch others.", "The lines are at their harmonic, transverse frequencies. Stability away from Γ wasn't calculated. Intensities are areas, averaged over directions and for a mole of the formula as it's written. A relative one has the largest as 100, and is null where symmetry forbids the line. Brackets give the direction of the field that is absorbed. Only the main shares of the kinetic energy are given.", "The values leave out spin–orbit coupling.", "The remaining notes are on the crystal's structure and ground state.", "r²SCAN+rVV10 puts Cu's and Ag's filled d levels too high, so such a compound's gap is typically 1 to 2 eV too narrow, and can close.", "With spin–orbit coupling a gap in r²SCAN+rVV10 is usually too narrow, so it needn't be nearer the real one than the gap without."], "caution": "Some of these results are doubtful; see the notes after them.", "structure": {"cell": {"a": 14.504, "b": 4.909, "c": 15.224}, "sites": [["Cs", "4c", 0.0151, 0.25, 0.1773], ["Cs", "4c", 0.1783, 0.25, 0.5185], ["Ag", "4c", 0.2565, 0.25, 0.8082], ["I", "4c", 0.1314, 0.25, 0.9517], ["I", "4c", 0.2771, 0.25, 0.2132], ["I", "4c", 0.4435, 0.25, 0.8645]], "relaxed_in": "r²SCAN+rVV10", "starting_structure": "a measured one from the Crystallography Open Database"}, "values": {"infrared_active_lines": 27, "strongest_line_cm-1": 69, "its_intensity_km_per_mol": 41.5, "total_intensity_km_per_mol": 206, "highest_polar_longitudinal_frequency_cm-1": 120, "lines": [{"frequency_cm-1": 18, "symmetry": "B1g", "relative_intensity": null, "raman_active": true, "kinetic_energy": "I 51%, Cs 48%"}, {"frequency_cm-1": 20, "symmetry": "B3g", "relative_intensity": null, "raman_active": true, "kinetic_energy": "I 45%, Ag 37%, Cs 17%"}, {"frequency_cm-1": 20, "symmetry": "Ag", "relative_intensity": null, "raman_active": true, "kinetic_energy": "I 47%, Cs 33%, Ag 20%"}, {"frequency_cm-1": 24, "symmetry": "B1u (∥ c)", "relative_intensity": 0, "raman_active": false, "kinetic_energy": "I 45%, Ag 28%, Cs 27%"}, {"frequency_cm-1": 25, "symmetry": "B3u (∥ a)", "relative_intensity": 0, "raman_active": false, "kinetic_energy": "I 45%, Cs 43%"}, {"frequency_cm-1": 26, "symmetry": "B2g", "relative_intensity": null, "raman_active": true, "kinetic_energy": "I 44%, Cs 32%, Ag 24%"}, {"frequency_cm-1": 27, "symmetry": "Au", "relative_intensity": null, "raman_active": false, "kinetic_energy": "Ag 44%, I 43%"}, {"frequency_cm-1": 27, "symmetry": "B1g", "relative_intensity": null, "raman_active": true, "kinetic_energy": "Ag 57%, I 39%"}, {"frequency_cm-1": 28, "symmetry": "Ag", "relative_intensity": null, "raman_active": true, "kinetic_energy": "I 55%, Cs 36%"}, {"frequency_cm-1": 28, "symmetry": "B3g", "relative_intensity": null, "raman_active": true, "kinetic_energy": "Cs 54%, I 46%"}, {"frequency_cm-1": 29, "symmetry": "Au", "relative_intensity": null, "raman_active": false, "kinetic_energy": "I 44%, Cs 42%"}, {"frequency_cm-1": 31, "symmetry": "B2u (∥ b)", "relative_intensity": 0, "raman_active": false, "kinetic_energy": "Ag 42%, I 36%, Cs 22%"}, {"frequency_cm-1": 34, "symmetry": "Ag", "relative_intensity": null, "raman_active": true, "kinetic_energy": "I 46%, Cs 29%, Ag 24%"}, {"frequency_cm-1": 35, "symmetry": "B2g", "relative_intensity": null, "raman_active": true, "kinetic_energy": "I 43%, Ag 42%"}, {"frequency_cm-1": 36, "symmetry": "B3u (∥ a)", "relative_intensity": 0, "raman_active": false, "kinetic_energy": "I 59%, Ag 32%"}, {"frequency_cm-1": 37, "symmetry": "Au", "relative_intensity": null, "raman_active": false, "kinetic_energy": "I 54%, Cs 46%"}, {"frequency_cm-1": 39, "symmetry": "Ag", "relative_intensity": null, "raman_active": true, "kinetic_energy": "I 46%, Cs 30%, Ag 24%"}, {"frequency_cm-1": 40, "symmetry": "B2g", "relative_intensity": null, "raman_active": true, "kinetic_energy": "I 53%, Cs 30%, Ag 17%"}, {"frequency_cm-1": 40, "symmetry": "B1u (∥ c)", "relative_intensity": 0, "raman_active": false, "kinetic_energy": "I 49%, Cs 36%, Ag 15%"}, {"frequency_cm-1": 40, "symmetry": "B3g", "relative_intensity": null, "raman_active": true, "kinetic_energy": "I 49%, Cs 27%, Ag 24%"}, {"frequency_cm-1": 42, "symmetry": "B2g", "relative_intensity": null, "raman_active": true, "kinetic_energy": "I 47%, Cs 45%"}, {"frequency_cm-1": 44, "symmetry": "B3u (∥ a)", "relative_intensity": 0, "raman_active": false, "kinetic_energy": "I 46%, Cs 27%, Ag 26%"}, {"frequency_cm-1": 46, "symmetry": "B1u (∥ c)", "relative_intensity": 4, "raman_active": false, "kinetic_energy": "I 47%, Ag 27%, Cs 26%"}, {"frequency_cm-1": 48, "symmetry": "B3u (∥ a)", "relative_intensity": 1, "raman_active": false, "kinetic_energy": "Cs 59%, I 39%"}, {"frequency_cm-1": 50, "symmetry": "Ag", "relative_intensity": null, "raman_active": true, "kinetic_energy": "Cs 57%, I 27%, Ag 16%"}, {"frequency_cm-1": 51, "symmetry": "B1g", "relative_intensity": null, "raman_active": true, "kinetic_energy": "Cs 73%, I 26%"}, {"frequency_cm-1": 51, "symmetry": "B2u (∥ b)", "relative_intensity": 0, "raman_active": false, "kinetic_energy": "I 99%"}, {"frequency_cm-1": 52, "symmetry": "B1g", "relative_intensity": null, "raman_active": true, "kinetic_energy": "I 76%, Cs 24%"}, {"frequency_cm-1": 53, "symmetry": "B2u (∥ b)", "relative_intensity": 0, "raman_active": false, "kinetic_energy": "Cs 90%"}, {"frequency_cm-1": 54, "symmetry": "B2g", "relative_intensity": null, "raman_active": true, "kinetic_energy": "Cs 72%, I 21%"}, {"frequency_cm-1": 59, "symmetry": "B3u (∥ a)", "relative_intensity": 8, "raman_active": false, "kinetic_energy": "Cs 82%"}, {"frequency_cm-1": 60, "symmetry": "B1u (∥ c)", "relative_intensity": 10, "raman_active": false, "kinetic_energy": "Cs 88%"}, {"frequency_cm-1": 60, "symmetry": "B2g", "relative_intensity": null, "raman_active": true, "kinetic_energy": "I 62%, Cs 35%"}, {"frequency_cm-1": 61, "symmetry": "B1u (∥ c)", "relative_intensity": 0, "raman_active": false, "kinetic_energy": "I 73%, Cs 17%"}, {"frequency_cm-1": 63, "symmetry": "Au", "relative_intensity": null, "raman_active": false, "kinetic_energy": "Cs 52%, I 44%"}, {"frequency_cm-1": 64, "symmetry": "Au", "relative_intensity": null, "raman_active": false, "kinetic_energy": "I 54%, Cs 46%"}, {"frequency_cm-1": 65, "symmetry": "B1u (∥ c)", "relative_intensity": 15, "raman_active": false, "kinetic_energy": "Cs 86%"}, {"frequency_cm-1": 65, "symmetry": "B3g", "relative_intensity": null, "raman_active": true, "kinetic_energy": "I 52%, Cs 48%"}, {"frequency_cm-1": 65, "symmetry": "Ag", "relative_intensity": null, "raman_active": true, "kinetic_energy": "Cs 51%, I 48%"}, {"frequency_cm-1": 65, "symmetry": "B3g", "relative_intensity": null, "raman_active": true, "kinetic_energy": "Cs 54%, I 46%"}, {"frequency_cm-1": 67, "symmetry": "Ag", "relative_intensity": null, "raman_active": true, "kinetic_energy": "Cs 57%, I 38%"}, {"frequency_cm-1": 67, "symmetry": "B2g", "relative_intensity": null, "raman_active": true, "kinetic_energy": "Cs 65%, I 30%"}, {"frequency_cm-1": 69, "symmetry": "B1g", "relative_intensity": null, "raman_active": true, "kinetic_energy": "Cs 49%, I 47%"}, {"frequency_cm-1": 69, "symmetry": "B2u (∥ b)", "relative_intensity": 100, "raman_active": false, "kinetic_energy": "Cs 52%, I 48%"}, {"frequency_cm-1": 72, "symmetry": "B1u (∥ c)", "relative_intensity": 6, "raman_active": false, "kinetic_energy": "I 77%, Cs 21%"}, {"frequency_cm-1": 74, "symmetry": "B3u (∥ a)", "relative_intensity": 6, "raman_active": false, "kinetic_energy": "I 63%, Cs 37%"}, {"frequency_cm-1": 75, "symmetry": "Ag", "relative_intensity": null, "raman_active": true, "kinetic_energy": "I 49%, Cs 48%"}, {"frequency_cm-1": 75, "symmetry": "B3u (∥ a)", "relative_intensity": 0, "raman_active": false, "kinetic_energy": "I 54%, Cs 40%"}, {"frequency_cm-1": 78, "symmetry": "B2g", "relative_intensity": null, "raman_active": true, "kinetic_energy": "I 58%, Cs 42%"}, {"frequency_cm-1": 79, "symmetry": "B1u (∥ c)", "relative_intensity": 95, "raman_active": false, "kinetic_energy": "I 48%, Cs 38%"}, {"frequency_cm-1": 80, "symmetry": "B3u (∥ a)", "relative_intensity": 90, "raman_active": false, "kinetic_energy": "I 51%, Cs 47%"}, {"frequency_cm-1": 80, "symmetry": "Ag", "relative_intensity": null, "raman_active": true, "kinetic_energy": "I 50%, Cs 36%"}, {"frequency_cm-1": 81, "symmetry": "B2g", "relative_intensity": null, "raman_active": true, "kinetic_energy": "I 59%, Cs 37%"}, {"frequency_cm-1": 84, "symmetry": "Ag", "relative_intensity": null, "raman_active": true, "kinetic_energy": "I 68%, Cs 16%, Ag 16%"}, {"frequency_cm-1": 84, "symmetry": "B1u (∥ c)", "relative_intensity": 0, "raman_active": false, "kinetic_energy": "I 69%, Cs 20%"}, {"frequency_cm-1": 86, "symmetry": "B3u (∥ a)", "relative_intensity": 0, "raman_active": false, "kinetic_energy": "I 58%, Ag 27%, Cs 15%"}, {"frequency_cm-1": 90, "symmetry": "B2g", "relative_intensity": null, "raman_active": true, "kinetic_energy": "I 63%, Cs 25%"}, {"frequency_cm-1": 97, "symmetry": "B3g", "relative_intensity": null, "raman_active": true, "kinetic_energy": "I 62%, Ag 38%", "motion": "stretches Ag–I"}, {"frequency_cm-1": 97, "symmetry": "B2u (∥ b)", "relative_intensity": 71, "raman_active": false, "kinetic_energy": "I 62%, Ag 38%", "motion": "stretches Ag–I"}, {"frequency_cm-1": 98, "symmetry": "Au", "relative_intensity": null, "raman_active": false, "kinetic_energy": "I 61%, Ag 37%", "motion": "stretches Ag–I"}, {"frequency_cm-1": 98, "symmetry": "B1g", "relative_intensity": null, "raman_active": true, "kinetic_energy": "I 61%, Ag 37%", "motion": "stretches Ag–I"}, {"frequency_cm-1": 105, "symmetry": "B3u (∥ a)", "relative_intensity": 18, "raman_active": false, "kinetic_energy": "I 74%, Ag 24%", "motion": "stretches Ag–I"}, {"frequency_cm-1": 106, "symmetry": "Ag", "relative_intensity": null, "raman_active": true, "kinetic_energy": "I 73%, Ag 24%", "motion": "stretches Ag–I"}, {"frequency_cm-1": 108, "symmetry": "B1u (∥ c)", "relative_intensity": 25, "raman_active": false, "kinetic_energy": "I 69%, Ag 28%", "motion": "stretches Ag–I"}, {"frequency_cm-1": 108, "symmetry": "B2g", "relative_intensity": null, "raman_active": true, "kinetic_energy": "I 66%, Ag 33%", "motion": "stretches Ag–I"}, {"frequency_cm-1": 112, "symmetry": "B1u (∥ c)", "relative_intensity": 0, "raman_active": false, "kinetic_energy": "I 53%, Ag 43%", "motion": "stretches Ag–I"}, {"frequency_cm-1": 113, "symmetry": "B3u (∥ a)", "relative_intensity": 42, "raman_active": false, "kinetic_energy": "I 54%, Ag 43%", "motion": "stretches Ag–I"}, {"frequency_cm-1": 115, "symmetry": "Ag", "relative_intensity": null, "raman_active": true, "kinetic_energy": "I 54%, Ag 44%", "motion": "stretches Ag–I"}, {"frequency_cm-1": 116, "symmetry": "B2g", "relative_intensity": null, "raman_active": true, "kinetic_energy": "I 53%, Ag 45%", "motion": "stretches Ag–I"}]}, "ground_state": {"method": "r²SCAN+rVV10", "program": "dft", "energy_above_hull_meV_per_atom": 0, "magnetic_order": "none"}, "notes_on_the_results": {"notes": ["The second strongest line, at 79 cm⁻¹, is 95% as strong as the strongest, so a small error could make them change places.", "The Born charges, as means over directions and each element's atoms, are 1.26 for Cs, 1.08 for Ag and −1.20 for I. A line's dipole needn't follow from the mean Born charges, since their principal values run from −1.63 to −0.94 for I.", "The lowest vibration at Γ, at 18 cm⁻¹, is too near zero to tell whether the crystal would distort.", "The remaining notes are on the crystal's structure and ground state.", "The ground state's band edges weren't searched for again with spin–orbit coupling, so its gap with that may be too wide."]}, "run_times": {"this_property": ["r²SCAN+rVV10 finite-difference Γ-point phonons with their ground state (24 atoms, 12 k-points): 3.8 min on 16 vCPUs (AMD EPYC).", "r²SCAN DFPT permittivity and Born charges with their ground state (24 atoms, 12 k-points, further k-points of its own for the field's response): 6.3 min on 16 vCPUs (Intel Xeon).", "Together these used 2.7 vCPU-hours."]}}